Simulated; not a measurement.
{"formula": "HoMnO3", "space_group": "P6_3cm", "property": "relaxed structure and ground state", "method": {"name": "r²SCAN+D4", "program": "our DFT code", "in_general": "The crystal is relaxed with density functional theory in our DFT code, a plane-wave PAW code, using r²SCAN+D4, with spin. That is r²SCAN, a meta-GGA functional, with the D4 correction for dispersion forces. DFT starts from a learned potential's guess (PET-MAD or PET-OMat) where that lies near the starting structure, and from the starting structure too where the guess goes far. A few collinear magnetic orders are tried wherever a moment survives, and the relaxation keeps the starting symmetry unless such an order lowers it. All this is at 0 K, for perfectly ordered crystals, without zero-point energy, spin–orbit coupling or a Hubbard U. D4 adds an attraction between pairs of atoms, whose strength goes by their elements, their numbers of neighbours and their estimated charges, and a term for triples. For many elements the pairs' strength can change abruptly with the number of neighbours, which put steps of up to 40 meV per atom in the energies of their measured crystals as we scaled the cells. Such steps turned up with Be, Na, Mg, K, Ca, Cr, Mn, Fe, Co, Ni, Rb, Sr, Tc, Ru, Pd, In, Sn, Cs, Ba, Eu, Re, Os, Tl and Pb, though seldom with some of them. Smaller ones, of up to about 7 meV per atom, also turned up with some of the other elements, most often Mo and W.", "caveats": ["Holding 4f in the core leaves false steps in formation energy. Beyond La's own error against measurement, our sesquioxides in plain r²SCAN are bound too weakly by 0.4 eV for each Pr, 0.25 for Nd and 0.1 for Sm, and too strongly by up to 0.1 for Tb to Er and 0.2 for Tm.", "The steps are smaller in alloys. The energy above competing phases mostly cancels these steps. A frozen 4f shell overstates the lanthanides' contraction. In our r²SCAN tests against measured cells, insulators' volumes were typically 2% too large with Pr or Nd and 1 to 2% too small with Dy to Tm, against 0.5% too large with Y, La or Lu.", "Our PAW files hold the 4f electrons of Ho in the core, as those of a trivalent ion, so its 4f moments and levels are left out unless a method treats that shell by name."]}, "notes": ["Ho is calculated as trivalent, with its 4f electrons held in the core, so their moment and levels are left out. Its PAW file is pslibrary's, regenerated by Quantum ESPRESSO 7.5's atomic code with an added f projector that was set by agreement with VASP.", "Holding 4f in the core leaves false steps in formation energy. Beyond La's own error against measurement, our sesquioxides in plain r²SCAN are bound too weakly by 0.4 eV for each Pr, 0.25 for Nd and 0.1 for Sm, and too strongly by up to 0.1 for Tb to Er and 0.2 for Tm. Gd's and Lu's, with 4f in the valence, are 0.15 and 0.2 too weak on that scale. The steps are smaller in alloys. The energy above competing phases mostly cancels these steps. A frozen 4f shell overstates the lanthanides' contraction. In our r²SCAN tests against measured cells, insulators' volumes were typically 2% too large with Pr or Nd and 1 to 2% too small with Dy to Tm, against 0.5% too large with Y, La or Lu.", "The dispersion term of r²SCAN+D4 can change abruptly with an atom's number of neighbours. As we scaled measured crystals' cells, this put steps of up to 36 meV per atom in the energies of some with Mn. We didn't check this crystal or its elements' references for such a step. One could make its cell and energy wrong."], "values": {"volume_Å3_per_atom": 12.1, "density_g_per_cm3": 7.35, "formation_energy_eV_per_atom": -3.124, "band_gap_eV": 1.01, "least_direct_gap_eV": 1.01, "magnetic_order_without_4f_moments": "ferrimagnetic", "net_spin_moment_without_4f_moments_μB_per_formula_unit": 1.33, "largest_atomic_spin_moment_without_4f_moments_μB": 3.16}, "structure": {"cell": {"a": 6.066, "c": 11.394}, "sites": [["Ho", "2a", 0, 0, 0], ["Ho", "4b", "1/3", "2/3", 0.0466], ["Mn", "6c", 0.3337, 0, 0.2768], ["O", "2a", 0, 0, 0.3002], ["O", "4b", "1/3", "2/3", 0.2568], ["O", "6c", 0.3047, 0, 0.1135], ["O", "6c", 0.3613, 0, 0.4397]], "relaxed_in": "r²SCAN+D4", "starting_structure": "a measured one from the Crystallography Open Database", "before_relaxation": {"space_group": "P6_3cm", "cell": {"a": 6.141, "c": 11.412}, "sites": [["Ho", "2a", 0, 0, 0], ["Ho", "4b", "1/3", "2/3", 0.0425], ["Mn", "6c", 0.3224, 0, 0.2731], ["O", "2a", 0, 0, 0.2968], ["O", "4b", "1/3", "2/3", 0.2561], ["O", "6c", 0.3054, 0, 0.1131], ["O", "6c", 0.3567, 0, 0.4405]]}}, "measured": ["Measured at an unlisted temperature: a = 6.141 Å and c = 11.412 Å (Muñoz et al., Chemistry of Materials 13, 1497, 2001; COD 4002323). The relaxed volume is 2.6% smaller. In the measured cell, the relaxed fractional coordinates put every atom within 0.08 Å of its measured place."], "notes_on_the_results": {"notes": ["Relaxed HoMnO₃: space group P6_3cm, 30 atoms in the primitive cell, 12.10 Å³ per atom, 7.35 g/cm³", "Neighbours: Ho1 and Ho2 have 7 O at 2.25 to 2.40 Å. Mn has 5 O at 1.86 to 2.04 Å [MnO₅ trigonal bipyramid]. O1 and O2 have 3 Mn at 2.03 to 2.04 Å and 1 Ho at 2.28 to 2.40 Å. O3 and O4 have 1 Mn at 1.86 to 1.87 Å and 3 Ho at 2.25 to 2.30 Å. The shortest Ho–Mn distance is 3.25 Å, Mn–Mn 3.50 Å and Ho–Ho 3.50 Å.", "Formation energy: −3.124 eV per atom, from hcp Ho (space group P6_3/mmc, with weak ferromagnetic 5d moments in r²SCAN+D4), antiferromagnetic δ-Mn (space group Im-3m, not its usual form) and O₂ molecules.", "Magnetism: undecided, since the lowest states are too close to rank with confidence. One has opposed spins and no net moment, and the results here are for another, which is ferrimagnetic, with a net moment of 1.33 μB per formula unit (μ₀M = 0.257 T). Spins are opposed in 2/3 of the Mn–Mn pairs at 3.50 Å. The moments within atomic spheres, whose radii are about 0.4 of each atom's shortest bond and so grow with it, are Mn 3.16 and −3.09 μB. Ho's 4f moment is left out, since its 4f electrons are held in the core.", "This is the lowest state found from 13 collinear starts. On the structure relaxed from parallel spins, rougher runs with fewer k-points give the states these energies in meV per Mn, by the share of Mn–Mn pairs that are opposed: this order (2/3 at 3.52 Å and 4/9 at 6.04 Å), −46; 2/3 at 3.52 Å and 5/9 at 6.04 Å, −46; 2/3 at 3.52 Å and 2/3 at 6.04 Å, −43; 4/9 at 3.52 Å and 2/9 at 6.04 Å, −27; parallel, 0. With each relaxed and with the full k-points, this state lies 49 meV per Mn below parallel spins. The list leaves out further states, from −27 up. In the list, the state at 0 is a metal.", "Band gap (r²SCAN+D4): 1.01 eV, direct, at Γ. Both edges belong to the majority spin."], "on_the_method": {"caveats": ["Its ground state is ferrimagnetic by opposed spins, unequal in size or number, on sites that are all alike in the starting structure."]}}, "run_times": {"this_calculation": ["The learned potential PET-OMat, first guess at the structure, which DFT may not use (30 atoms): 8 s on 4 vCPUs (AMD EPYC).", "Our DFT code, r²SCAN+D4 single point (30 atoms, 32 k-points, spin-polarised): 41 s on 4 vCPUs (AMD EPYC).", "Our DFT code, r²SCAN+D4 single point, 20 runs (spin-polarised): from 12 s (30 atoms, 108 k-points, light settings) to 1.7 min (30 atoms, 144 k-points) on 16 vCPUs, summing to 14 min.", "Our DFT code, r²SCAN+D4 relaxation, 4 runs (spin-polarised, 6 steps): from 28 s (30 atoms, 32 k-points) to 3.2 min (30 atoms, 144 k-points) on 16 vCPUs, summing to 9.2 min.", "Our DFT code, r²SCAN+D4 single point with band energies, 2 runs (30 atoms, 144 k-points, spin-polarised): 43 s (bands at 5 k-points) and 57 s (bands at 51 k-points) on 16 vCPUs (AMD EPYC).", "Together these used 6.6 vCPU-hours."]}}